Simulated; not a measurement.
{"material": "amorphous SiO₂/largely crystalline HfO₂ with an oxide layer of 75% La and 25% Ba", "family": "dipole layers between amorphous silica and largely crystalline hafnia", "design": {"dopant": "La", "codopant": "Ba", "share": 25}, "added_cations_1e14_per_cm2": {"Ba": 1.81, "La": 5.44}, "method": "Learned potentials made this structure. NEP89 quenched the two films, and PET-MAD relaxed them, and then, with every mass set to 25 u, melted the middle of the stack at 5000 K, held it at 3200 K for 4.5 ps, cooled it to 1400 K in 9 ps and then to 100 K, and relaxed it. r²SCAN at 500 eV (PAW, Γ point, dipole correction) then relaxed it for up to 12 steps, towards 0.12 eV/Å. Atoms tagged 0 stayed where the potentials put them, and those tagged 2 moved as one body. The undoped stacks' and crystalline oxides' values were calculated beforehand in the DFT code, with the same PAW files. A threshold shift is the vacuum step of a blank, which is the same stack with a layer of HfO₂, less this stack's.", "check_against_measurements": "This method missed its check: for six elements, differences between mean shifts were 0.32 V off, where 0.25 was allowed and predicting no change gives 0.44. That supports a large change's direction, and not its size. The other quantities are unchecked. No measured shift was compared for Ba.", "limits": "There is no silicon channel, gate metal or fixed charge, and the layer was put at the interface by hand. The potentials have no explicit long-range electrostatics. PET-MAD's energies favour large dipoles more than r²SCAN's do, so it probably exaggerates differences between layers. The slab's free faces can set its gap. The melt's height is fixed by an assumed volume for each oxide, which the added thickness mostly repeats.", "note": "This is one small glass. Its step scatters from glass to glass by 0.6 to 1.2 V, depending on the layer, so only the mean of many is a prediction. A state's shares are as the DFT code divides it among the atoms, and another division would give other shares.", "zero_of_the_shifts": "The blank only adds HfO₂ to HfO₂, which should shift nothing, yet its vacuum step lies 0.26 ± 0.05 V from that of the stack with no layer, for an unknown cause. So the zero of these shifts is unsure by about that much, and those from the blank were mostly more negative than the measured ones.", "threshold_shift_of_all_cells_V": {"mean": -0.888, "standard_error": 0.074, "cells": 128, "mean_from_the_stack_with_no_layer": -0.624}, "r2SCAN": {"vacuum_step_hafnia_less_silica_eV": -1.164, "slab_gap_eV": 3.881, "highest_filled_state_shares": {"O": 0.93, "Si": 0.02, "Hf": 0.02, "La": 0.02, "Ba": 0.0}, "lowest_empty_state_shares": {"O": 0.4, "Si": 0.0, "Hf": 0.59, "La": 0.01, "Ba": 0.0}, "threshold_shift_V": -0.225, "largest_force_left_eV_per_angstrom": 0.119, "dopants": {"Ba": {"effective_coordination_number": 6.24, "oxygen_bond_angstrom": 2.769, "share_of_its_oxygens_on_Si": 0.38, "share_of_its_oxygens_on_Hf": 0.77}, "La": {"effective_coordination_number": 5.78, "oxygen_bond_angstrom": 2.447, "share_of_its_oxygens_on_Si": 0.48, "share_of_its_oxygens_on_Hf": 0.59}}, "Si_O_Si_bridges": 42, "oxygens_on_one_Si": 12, "O_O_bonds": 0}, "structure_from_the_learned_potentials": {"cell_angstrom": [10.5, 10.5, 29.0], "elements": "O O O Si O O Si Si O O O O O O Si O O Si Si O O O Si O O Si Si Si Si O O O Si Si O O O O O O O O O Si O Si O O O O O O Si Si Si O Si O Si O Si O O Si O Si Si O O O O O O O Hf O O O Hf O O O Hf O O O O Hf Hf Hf O Hf Hf Hf O Hf Hf O Hf O Hf Hf O O O Hf Hf O O O O O Hf O O O Hf O O O Hf Hf O Hf O Hf Hf O O O O O O O O O Hf O O O O O O O La La O O O La O O O Ba O O O La O Ba La O La", "tags": "0010101110110011100001100000111101010111100011001100110001111111000011002121222112111212221121211121112122122111121222122221211111122211222212121111111111111111111", "positions_angstrom": [[1.993, 1.491, 8.617], [4.124, 2.274, 7.22], [1.527, 2.012, 13.06], [9.264, 4.665, 5.696], [1.702, 10.308, 11.649], [5.684, 2.677, 5.189], [4.475, 10.29, 9.266], [3.996, 2.824, 10.544], [8.262, 10.312, 10.036], [8.797, 4.752, 7.25], [6.705, 8.418, 12.836], [1.085, 5.696, 9.652], [2.145, 7.383, 7.68], [10.11, 0.345, 8.372], [7.343, 6.263, 10.087], [2.637, 8.022, 11.888], [3.908, 3.65, 9.139], [0.971, 0.713, 7.61], [4.201, 2.12, 5.614], [4.209, 0.537, 5.252], [8.827, 8.846, 5.705], [4.268, 1.252, 9.97], [9.274, 1.126, 9.649], [0.707, 1.694, 6.327], [6.186, 9.282, 5.685], [2.077, 8.446, 6.447], [9.853, 7.606, 6.015], [4.667, 9.713, 6.073], [2.082, 9.006, 10.764], [5.138, 3.125, 11.601], [9.244, 2.717, 13.316], [7.0, 4.941, 9.062], [0.854, 7.152, 8.645], [0.321, 3.078, 13.269], [7.365, 2.613, 7.319], [4.551, 6.835, 13.251], [4.688, 10.034, 7.661], [6.035, 6.485, 11.055], [0.089, 10.438, 13.705], [2.804, 5.512, 11.74], [6.935, 5.805, 13.448], [10.065, 7.369, 7.642], [2.804, 2.816, 5.041], [7.881, 3.848, 8.237], [3.245, 9.365, 9.715], [6.928, 4.789, 14.756], [1.689, 9.894, 7.052], [1.978, 3.761, 7.318], [0.474, 4.347, 12.136], [7.614, 7.723, 9.306], [3.549, 8.567, 5.772], [7.71, 10.076, 7.709], [1.529, 0.378, 13.181], [1.634, 4.714, 10.963], [2.926, 2.761, 8.187], [8.186, 3.61, 5.022], [1.425, 3.113, 5.933], [5.876, 9.64, 9.776], [2.988, 6.738, 12.774], [2.052, 6.585, 14.06], [7.322, 9.336, 9.122], [9.776, 1.352, 11.12], [0.888, 8.316, 9.839], [6.07, 6.982, 12.633], [9.304, 6.249, 5.279], [7.235, 2.443, 5.697], [7.643, 9.903, 6.098], [7.726, 0.898, 5.406], [8.599, 2.728, 9.34], [2.364, 3.221, 10.852], [0.268, 4.088, 5.362], [0.856, 7.983, 5.464], [8.329, 4.916, 23.925], [7.035, 8.229, 20.088], [1.785, 3.163, 23.549], [4.654, 3.262, 18.264], [8.327, 1.416, 23.921], [0.314, 10.164, 22.164], [9.7, 8.413, 22.45], [4.056, 1.348, 20.118], [5.645, 10.22, 18.806], [0.312, 3.165, 22.162], [7.415, 6.265, 20.156], [8.809, 8.074, 16.517], [9.186, 5.05, 20.222], [3.036, 10.171, 21.966], [9.543, 9.344, 19.495], [1.786, 10.164, 23.551], [1.786, 6.662, 23.545], [7.036, 6.663, 23.553], [1.105, 8.599, 16.131], [3.268, 3.197, 19.759], [4.452, 8.416, 22.447], [3.623, 10.043, 19.259], [3.08, 8.416, 23.917], [7.617, 10.098, 19.88], [5.964, 4.93, 17.872], [5.779, 5.13, 15.846], [7.032, 3.163, 23.55], [0.492, 5.705, 16.611], [8.444, 3.14, 19.637], [2.056, 10.469, 16.392], [0.637, 1.414, 23.977], [4.093, 8.418, 20.316], [3.08, 4.913, 23.915], [9.7, 1.414, 22.45], [10.207, 0.627, 18.575], [5.889, 8.417, 23.978], [5.562, 3.162, 22.159], [7.008, 1.681, 20.049], [9.605, 1.528, 20.328], [1.719, 0.151, 18.664], [5.961, 1.685, 18.266], [3.038, 6.665, 21.961], [9.548, 8.072, 13.721], [5.564, 6.665, 22.163], [4.447, 1.413, 22.45], [0.639, 4.916, 23.975], [3.607, 9.501, 17.273], [8.288, 10.164, 21.966], [7.035, 10.164, 23.549], [9.698, 4.914, 22.45], [8.33, 8.414, 23.923], [9.81, 9.283, 15.347], [0.639, 8.411, 23.976], [3.322, 6.682, 19.763], [1.262, 3.702, 16.841], [9.854, 2.662, 17.992], [10.465, 0.413, 16.526], [8.097, 0.427, 18.029], [6.499, 4.583, 19.936], [8.286, 6.664, 21.967], [0.314, 6.663, 22.156], [5.888, 4.914, 23.974], [7.301, 3.249, 17.852], [6.01, 1.333, 16.323], [4.451, 4.914, 22.445], [5.886, 1.413, 23.976], [3.033, 3.159, 21.962], [3.078, 1.415, 23.925], [3.983, 4.904, 20.413], [8.284, 3.167, 21.965], [7.544, 6.206, 18.174], [5.566, 10.165, 22.157], [9.966, 7.105, 18.154], [7.613, 3.558, 11.824], [0.576, 3.68, 14.772], [1.726, 3.796, 18.83], [8.477, 5.621, 11.011], [10.124, 5.983, 14.373], [2.271, 1.948, 16.514], [8.158, 10.424, 14.806], [2.913, 4.577, 16.271], [6.384, 9.172, 16.369], [8.391, 4.77, 15.407], [1.806, 7.135, 18.706], [4.541, 6.379, 18.205], [8.339, 2.092, 15.8], [6.684, 3.311, 14.116], [4.107, 2.76, 14.781], [8.593, 9.845, 12.511], [2.621, 0.047, 14.359], [2.748, 6.799, 16.357]]}, "structure_after_r2SCAN": {"cell_angstrom": [10.5, 10.5, 29.0], "elements": "O O O Si O O Si Si O O O O O O Si O O Si Si O O O Si O O Si Si Si Si O O O Si Si O O O O O O O O O Si O Si O O O O O O Si Si Si O Si O Si O Si O O Si O Si Si O O O O O O O Hf O O O Hf O O O Hf O O O O Hf Hf Hf O Hf Hf Hf O Hf Hf O Hf O Hf Hf O O O Hf Hf O O O O O Hf O O O Hf O O O Hf Hf O Hf O Hf Hf O O O O O O O O O Hf O O O O O O O La La O O O La O O O Ba O O O La O Ba La O La", "tags": "0010101110110011100001100000111101010111100011001100110001111111000011002121222112111212221121211121112122122111121222122221211111122211222212121111111111111111111", "positions_angstrom": [[1.993, 1.491, 8.617], [4.124, 2.274, 7.22], [1.431, 2.194, 12.913], [9.264, 4.665, 5.696], [1.769, 10.402, 11.575], [5.684, 2.677, 5.189], [4.452, 10.341, 9.244], [3.917, 2.858, 10.525], [8.158, 10.47, 10.013], [8.797, 4.752, 7.25], [6.632, 8.643, 12.498], [1.048, 5.725, 9.583], [2.145, 7.383, 7.68], [10.11, 0.345, 8.372], [7.336, 6.362, 9.969], [2.74, 8.097, 11.66], [3.927, 3.669, 9.116], [0.971, 0.713, 7.61], [4.201, 2.12, 5.614], [4.209, 0.537, 5.252], [8.827, 8.846, 5.705], [4.26, 1.298, 9.97], [9.292, 1.16, 9.622], [0.707, 1.694, 6.327], [6.186, 9.282, 5.685], [2.077, 8.446, 6.447], [9.853, 7.606, 6.015], [4.667, 9.713, 6.073], [2.052, 9.11, 10.653], [4.974, 3.189, 11.658], [9.092, 2.826, 13.025], [6.992, 4.961, 9.03], [0.854, 7.152, 8.645], [0.171, 3.194, 13.094], [7.365, 2.613, 7.319], [4.545, 6.949, 13.089], [4.688, 10.034, 7.661], [5.991, 6.535, 10.894], [0.111, 10.585, 13.593], [2.821, 5.541, 11.602], [6.972, 6.083, 13.243], [10.065, 7.369, 7.642], [2.804, 2.816, 5.041], [7.881, 3.848, 8.237], [3.15, 9.479, 9.554], [6.892, 5.156, 14.602], [1.689, 9.894, 7.052], [1.978, 3.761, 7.318], [0.426, 4.485, 12.021], [7.591, 7.808, 9.21], [3.549, 8.567, 5.772], [7.71, 10.076, 7.709], [1.525, 0.566, 13.048], [1.604, 4.767, 10.867], [2.926, 2.761, 8.187], [8.186, 3.61, 5.022], [1.425, 3.113, 5.933], [5.822, 9.666, 9.787], [3.004, 6.824, 12.567], [1.979, 6.766, 13.79], [7.274, 9.418, 9.128], [9.949, 1.261, 11.03], [0.848, 8.355, 9.804], [6.033, 7.187, 12.418], [9.304, 6.249, 5.279], [7.235, 2.443, 5.697], [7.643, 9.903, 6.098], [7.726, 0.898, 5.406], [8.621, 2.761, 9.342], [2.274, 3.263, 10.722], [0.268, 4.088, 5.362], [0.856, 7.983, 5.464], [8.38, 5.576, 23.627], [6.883, 8.795, 19.794], [1.836, 3.823, 23.251], [4.606, 3.903, 18.018], [8.378, 2.077, 23.623], [0.364, 10.824, 21.866], [9.751, 9.074, 22.152], [4.08, 2.036, 19.838], [5.632, 10.854, 18.677], [0.362, 3.826, 21.864], [7.423, 6.889, 19.873], [8.833, 8.618, 16.66], [9.215, 5.648, 19.893], [3.087, 10.831, 21.668], [9.533, 9.807, 19.541], [1.837, 10.824, 23.253], [1.837, 7.323, 23.247], [7.087, 7.324, 23.255], [1.147, 8.943, 15.939], [3.206, 3.843, 19.483], [4.503, 9.076, 22.149], [3.604, 10.681, 19.097], [3.131, 9.076, 23.619], [7.553, 10.635, 19.7], [5.968, 5.493, 17.636], [5.736, 5.624, 15.617], [7.084, 3.824, 23.252], [0.454, 6.024, 16.289], [8.522, 3.682, 19.358], [2.053, 10.811, 16.234], [0.688, 2.075, 23.679], [4.108, 9.054, 20.063], [3.131, 5.574, 23.618], [9.75, 2.074, 22.152], [10.188, 0.996, 18.429], [5.94, 9.078, 23.68], [5.613, 3.823, 21.861], [7.074, 2.273, 19.825], [9.723, 2.152, 20.058], [1.685, 0.573, 18.519], [5.886, 2.31, 18.133], [3.089, 7.326, 21.663], [9.385, 8.31, 13.752], [5.615, 7.326, 21.865], [4.498, 2.074, 22.152], [0.69, 5.577, 23.677], [3.642, 10.016, 17.157], [8.338, 10.825, 21.668], [7.086, 10.824, 23.252], [9.749, 5.575, 22.152], [8.381, 9.074, 23.625], [9.791, 9.592, 15.298], [0.69, 9.072, 23.678], [3.41, 7.322, 19.438], [1.178, 4.002, 16.577], [9.842, 3.092, 17.685], [10.472, 0.765, 16.388], [8.148, 0.835, 17.881], [6.406, 5.282, 19.738], [8.337, 7.324, 21.669], [0.365, 7.324, 21.858], [5.939, 5.574, 23.676], [7.282, 3.803, 17.676], [5.993, 1.819, 16.24], [4.502, 5.574, 22.147], [5.937, 2.074, 23.678], [3.084, 3.82, 21.664], [3.13, 2.076, 23.627], [3.922, 5.546, 20.116], [8.335, 3.828, 21.668], [7.523, 6.738, 17.903], [5.617, 10.825, 21.859], [10.061, 7.315, 17.959], [7.366, 3.833, 11.76], [0.311, 3.776, 14.622], [1.631, 4.311, 18.553], [8.48, 5.785, 10.91], [10.076, 6.208, 14.036], [2.262, 2.293, 16.347], [8.136, 10.738, 14.728], [2.825, 4.872, 15.915], [6.373, 9.567, 16.465], [8.353, 5.113, 15.24], [1.84, 7.523, 18.421], [4.571, 6.989, 17.851], [8.33, 2.449, 15.67], [6.604, 3.666, 14.01], [4.082, 3.014, 14.576], [8.528, 10.134, 12.479], [2.652, 0.348, 14.217], [2.742, 7.08, 16.042]]}, "run_times": ["melt and quench of 2 cells with the learned potential PET-MAD, 64 runs (163 atoms): 2,052 to 6,384 s each on 4 vCPUs (AMD EPYC, Intel Xeon).", "r²SCAN relaxation, 128 runs (163 atoms): 150 to 1,364 s each on 16 vCPUs (AMD EPYC, Intel Xeon).", "HSE06 single point, 4 runs (163 atoms): 572 to 714 s each on 16 vCPUs (AMD EPYC)."]}